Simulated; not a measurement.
{"formula": "Na2NiRhF8", "space_group": "Cmmm", "property": "band gap", "method": {"name": "HSE06, without phonons or spin–orbit coupling", "program": "dft", "known_error": "In our tests on 44 magnetic insulators of 3d metals, HSE06 missed the measured gap, mostly an edge of absorption, by 0.7 eV on average, and was usually too wide."}, "notes": ["Whether the gap is direct is judged in the zone of the magnetic cell, which is twice as large as the crystal's primitive cell and folds its bands.", "HSE06 can hold up moments and open a false gap in a compound that is really a metal, as many with one d electron or a mixed valence are.", "An atomic sphere holds only a third to three quarters of a 4d or 5d ion's spin.", "The remaining notes are on the crystal's structure and ground state.", "r²SCAN+U can choose the wrong magnetic order, or give one to a crystal that really has none."], "caution": "The crystal's structure or ground state is in some doubt; see the notes after the results.", "structure": {"cell": {"a": 6.859, "b": 7.176, "c": 6.385}, "sites": [["Na", "4k", 0, 0, 0.2383], ["Ni", "2b", 0.5, 0, 0], ["Rh", "2c", 0.5, 0, 0.5], ["F", "4g", 0.225, 0, 0], ["F", "4h", 0.2242, 0, 0.5], ["F", "8n", 0, 0.3231, 0.2704]], "relaxed_in": "r²SCAN+U (U = 2.4 eV on Ni)", "starting_structure": "a calculated one from the Alexandria database"}, "values": {"band_gap_eV": 1.48, "gap_type": "indirect", "least_direct_gap_eV": 1.51, "sizes_of_the_largest_moments_within_atomic_spheres_μB": {"Ni": 1.73, "Rh": 0.61}}, "ground_state": {"method": "r²SCAN+U", "program": "dft", "energy_above_hull_meV_per_atom": 66, "band_gap_eV": 0.26, "magnetic_order": "antiferromagnetic", "kind_of_order_is_decided_in_this_method": false}, "notes_on_the_results": {"notes": ["The remaining notes are on the crystal's structure and ground state.", "The magnetic order is undecided, since the lowest states are too close to rank with confidence.", "The ground state leaves out spin–orbit coupling, which is strong on Rh, and can change or remove the moments, and with them the order and any gap."]}, "run_times": {"this_property": ["HSE06 single point with band energies, 2 runs (24 atoms, 36 k-points, spin-polarised): 86 s (bands at 8 k-points) and 88 s (bands at 7 k-points) on 16 vCPUs (Intel Xeon)."]}}